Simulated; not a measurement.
{"formula": "NiPd3Cu12", "space_group": "P4/mmm", "property": "optical response and colour of a metal", "method": {"name": "r²SCAN", "program": "dft", "known_error": "In our tests on 21 metals, its reflectance near 633 nm missed the measured one by 4 percentage points in the median, but by 19 to 28 in copper, TiN and AuAl₂, and in an earlier test by 38 in VN."}, "notes": ["The spectrum is that of independent particles, without local fields or spin–orbit coupling. The free electrons' damping isn't calculated, but taken as 0.1 eV. The transitions between bands are smeared by 0.1 eV, and their lifetimes, which would smooth peaks and dips, are left out.", "A reflectance is a flat surface's at normal incidence, and the colour is that of its mirror reflection in daylight. They and ε are means over polarisations. The film is free-standing and has that mean ε, and the sunlight is AM1.5G. The sphere is far smaller than the wavelength, and a value for a range is a mean over photon energy.", "r²SCAN puts the filled d bands of Cu too high, so any transitions from them begin too low, in a true metal by some tenths of an eV.", "The lowest plasmon is taken as the first energy at which ε₁ rises through zero with an ε₂ under 2, or under 5 if that zero is sharp."], "structure": {"cell": {"a": 3.65, "c": 14.5}, "sites": [["Ni", "1a", 0, 0, 0], ["Pd", "1b", 0, 0, 0.5], ["Pd", "2g", 0, 0, 0.2448], ["Cu", "1c", 0.5, 0.5, 0], ["Cu", "1d", 0.5, 0.5, 0.5], ["Cu", "2h", 0.5, 0.5, 0.2445], ["Cu", "4i", 0, 0.5, 0.1169], ["Cu", "4i", 0, 0.5, 0.3723]], "relaxed_in": "r²SCAN", "starting_structure": "a calculated one from the Alexandria database"}, "values": {"unscreened_plasma_energy_of_free_electrons_eV": 6.63, "least_unscreened_plasma_energy_over_polarisations_eV": 6.54, "polarisation_of_plasmon_and_onset": "none, as they are those of the mean ε", "lowest_plasmon_eV": null, "interband_onset_eV": null, "reflectance_percent": {"450 nm": 57, "550 nm": 62, "633 nm": 66, "650 nm": 66}, "permittivity_at_633_nm": {"ε1": -11, "ε2": 17}, "interband_ε2": {"0.5 eV": 16, "0.75 eV": 20, "1 eV": 25, "1.25 eV": 25, "1.5 eV": 23, "2 eV": 16, "3 eV": 9.3, "5 eV": 5.7}, "plasmonic_quality_−ε1/ε2_at_633_nm": 0.63, "colour_CIELAB": {"L*": 83, "a*": 1, "b*": 5, "C*": 5}, "sunlight_absorbed_by_an_opaque_piece_percent": 32, "daylight_through_a_10_nm_film_percent": 28, "width_of_hyperbolic_range_eV": 0.0, "absorption_of_a_small_sphere_in_water_um2_per_um3": {"400 to 700 nm": 20, "700 to 1350 nm": 4.7}, "mean_interband_ε2_from_800_to_2500_nm": 22}, "ground_state": {"method": "r²SCAN", "program": "dft", "energy_above_hull_meV_per_atom": 13, "magnetic_order": "none"}, "notes_on_the_results": {"notes": ["The free electrons' plasma energy is 6.63 eV (6.7 across c and 6.5 along c). The mean ε₁ first rises through zero at 7.86 eV, but with an ε₂ of 2.7 that is too damped to count as a plasmon. With such a loss a zero counts only if its width is under a fifth of its energy, and this one's width is 5.46 eV. The mean ε has no plasmon up to 24 eV.", "Up to 8 eV, the mean ε₂ of the transitions between bands has a local peak of 26 at 1.1 eV. It is already over 1 at 0.3 eV, the lowest energy that is looked at, so no onset is given.", "The absorption of a small sphere of it in water has no strong, clear peak between 0.5 and 5 eV, but rises to 77 μm² per μm³ by 5 eV. The sphere's plasmon needs ε₁ near −3.5 and a small ε₂."]}, "run_times": {"this_property": ["r²SCAN single point with independent-particle optics (16 atoms, 288 k-points, 235 bands, k·p interpolation between the k-points): 4.8 min on 4 vCPUs (Intel Xeon)."]}}